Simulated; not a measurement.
{"formula": "Na2Se", "space_group": "Fm-3m", "property": "relaxed structure and ground state", "method": {"name": "OFR2", "program": "VASP 6.6.1", "in_general": "The crystal is relaxed with density functional theory in VASP, a plane-wave PAW code, using OFR2, a meta-GGA functional that takes the density's Laplacian in place of the orbitals' kinetic energy, with spin. DFT starts from a learned potential's guess (PET-MAD or PET-OMat) where that lies near the starting structure, and from the starting structure too where the guess goes far. A few collinear magnetic orders are tried wherever a moment survives, and the relaxation keeps the starting symmetry unless such an order lowers it. All this is at 0 K, for perfectly ordered crystals, without zero-point energy, spin–orbit coupling, a Hubbard U or long-range dispersion forces. VASP gives the energies, forces and stresses, and our own optimiser moves the atoms and the cell, with the stress corrected for the finite cutoff. In our tests 14 of 17 magnets with up to four atoms gave a result, for 4 to 38 core-hours each, and most larger ones hadn't after three hours on 16 CPUs. Its stress missed its energy's slope by enough to move the volumes of elemental H, Mn and Fe by 4 to 5%, and its forces on Zr were noisy by up to 0.08 eV/Å. Two elements that it doesn't take here converged in it to energies that seem too low by over 0.1 eV per atom, and a compound could do the same.", "caveats": ["In our tests this functional took one or more elements, which it isn't run on, to energies that seem too low by over 0.1 eV per atom. A compound could do the same."]}, "values": {"volume_Å3_per_atom": 25.21, "density_g_per_cm3": 2.74, "formation_energy_eV_per_atom": -1.122, "band_gap_eV": 2.37, "least_direct_gap_eV": 2.37, "magnetic_order": "none"}, "structure": {"cell": {"a": 6.713}, "sites": [["Na", "8c", 0.25, 0.25, 0.25], ["Se", "4a", 0, 0, 0]], "relaxed_in": "OFR2", "starting_structure": "a measured one from the Crystallography Open Database", "before_relaxation": {"space_group": "Fm-3m", "cell": {"a": 6.809}, "sites": [["Na", "8c", 0.25, 0.25, 0.25], ["Se", "4a", 0, 0, 0]]}}, "measured": ["Measured at an unlisted temperature: a = 6.809 Å (Zintl et al., Zeitschrift für Elektrochemie und angewandte physikalische Chemie 40, 588, 1934; COD 1011378). Cells that old were often given in kX units, and so may be 0.2% too short. The relaxed volume is 4.2% smaller."], "notes_on_the_results": {"notes": ["Relaxed Na₂Se: space group Fm-3m, 3 atoms in the primitive cell, 25.21 Å³ per atom, 2.74 g/cm³", "Neighbours: Na has 4 Se at 2.91 Å [NaSe₄ tetrahedron]. Se has 8 Na at 2.91 Å [SeNa₈ cube]. The shortest Na–Na distance is 3.36 Å.", "Formation energy: −1.122 eV per atom, from bcc Na (space group Im-3m) and trigonal Se (space group P3_121).", "Magnetism: no moments survive from a start with parallel spins.", "Band gap (OFR2): 2.37 eV, direct, at Γ."]}, "run_times": {"this_calculation": ["VASP, OFR2 single point, 2 runs (3 atoms): 4.3 min (7×7×7 k-mesh) and 14 min (4×4×4 k-mesh, spin-polarised, light settings) on 4 vCPUs (AMD EPYC).", "The learned potential PET-OMat, finite-difference Hessian to precondition DFT's relaxation (3 atoms): 7 s on 4 vCPUs (AMD EPYC).", "VASP, OFR2 relaxation (3 atoms, 4×4×4 k-mesh, 3 steps): 8.0 min on 4 vCPUs (AMD EPYC).", "VASP, OFR2 single point with band energies (3 atoms, 5×5×5 k-mesh, bands at 56 k-points): 99 s on 4 vCPUs (AMD EPYC).", "Together these used 1.9 vCPU-hours."]}}